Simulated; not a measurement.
{"formula": "Cu2C5NH4SCl", "space_group": "Pc", "property": "effective masses", "method": {"name": "r²SCAN without spin–orbit coupling or phonons, as the bare bands' conductivity masses, averaged over each edge's carriers at 300 K", "program": "The DFT code and BoltzTraP2 26.3.1", "known_error": "In our tests against HSE06 with spin–orbit coupling, r²SCAN's mean masses were 8% off for the electrons of 12 semiconductors and 13% off for the holes of nine, which were mostly too light."}, "notes": ["A carrier's mass is the harmonic mean over directions.", "The distance to the next band is the least at one k-point, among the states within 0.1 eV of the edge.", "Coordinates of k are in the reciprocal axes of the conventional cell.", "The remaining notes are on the crystal's structure and ground state.", "r²SCAN binds monovalent Cu in halides too weakly against divalent Cu and the metal, by 0.3 to 0.5 eV for each Cu atom in our tests against measurement. So it makes the real CuCl, CuBr and CuI unstable, and halides with less Cu too stable.", "r²SCAN puts Cu's and Ag's filled d levels too high, so such a compound's gap is typically 0.6 to 1.1 eV too narrow, and can close."], "values": {"electron_mass_mₑ": 2.3, "electron_masses_by_direction_mₑ": {"along b": 1.8, "normal to the ab plane": 2.1, "along a": 3.6}, "electron_density_of_states_mass_mₑ": 2.2, "effective_density_of_conduction_states_at_300_K_per_cm3": 8.4e+19, "conduction_bottom_at": "zone-boundary point k = (0.5, 0.5, 0)", "distance_to_the_next_conduction_band_eV": 0.08, "hole_mass_mₑ": 1.4, "hole_masses_by_direction_mₑ": {"at 6° from a": 0.53, "at 6° from the normal to the ab plane": 3.5, "along b": 20}, "hole_density_of_states_mass_mₑ": 3.1, "effective_density_of_valence_states_at_300_K_per_cm3": 1.4e+20, "valence_top_at": "near k = (0, 0.28, 0)", "distance_to_the_next_valence_band_eV": 0.0}, "structure": {"cell": {"a": 3.882, "b": 7.864, "c": 11.383, "beta": 93.38}, "sites": [["N", "2a", 0, 0.2399, 0], ["H", "2a", 0.1807, 0.3729, 0.3918], ["H", "2a", 0.217, 0.3178, 0.8479], ["H", "2a", 0.7166, 0.4919, 0.2127], ["H", "2a", 0.7776, 0.1915, 0.1576], ["Cu", "2a", 0.0265, 0.0065, 0.468], ["Cu", "2a", 0.4407, 0.1248, 0.6734], ["C", "2a", 0.0864, 0.466, 0.4523], ["C", "2a", 0.1075, 0.3621, 0.9281], ["C", "2a", 0.83, 0.4592, 0.131], ["C", "2a", 0.8628, 0.2908, 0.1001], ["C", "2a", 0.9465, 0.4146, 0.5568], ["S", "2a", 0.9274, 0.199, 0.6001], ["Cl", "2a", 0.4499, 0.0492, 0.3305]], "relaxed_in": "r²SCAN", "starting_structure": "a measured one from the Crystallography Open Database"}, "ground_state": {"method": "r²SCAN", "program": "dft", "energy_above_hull_meV_per_atom": 238, "magnetic_order": "none"}, "run_times": {"this_property": ["r²SCAN single point with band energies, 6 runs (28 atoms, 24 k-points): from 20 s (bands at 55 k-points) to 72 s (bands at 320 k-points) on 16 vCPUs (AMD EPYC), summing to 4.6 min.", "r²SCAN single point with band energies (28 atoms, 24 k-points, bands at 1 k-point): 29 s on 4 vCPUs (AMD EPYC).", "BoltzTraP2, band interpolation and Boltzmann transport (28 atoms, 6 bands, 644 irreducible k-points): 29 s on 4 vCPUs (AMD EPYC).", "Together these used 77 vCPU-minutes."]}}